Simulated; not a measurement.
{"formula": "Te3Br", "space_group": "P-1", "property": "spin–orbit splittings at the band edges", "method": {"name": "r²SCAN with spin–orbit coupling", "program": "dft", "known_error": "In our tests on 11 semiconductors with no atom heavier than tellurium, r²SCAN's split-off energies were typically 5% under the measured ones (in Carrier and Wei, arXiv:cond-mat/0403409), while its gaps are usually too narrow, and its spin splittings have had only one test against measurement (Sakano et al., arXiv:1205.3005)."}, "notes": ["The bands, and so the gap, were made self-consistent with spin–orbit coupling, with no atom moved.", "The crystal has an inversion, which with time reversal keeps every level twofold, so no band's spins are split.", "Coordinates of k are in the reciprocal axes of the conventional cell.", "The remaining notes are on the crystal's structure and ground state.", "Without spin–orbit coupling, a narrow gap in r²SCAN+rVV10 of a compound of Sb, Te, Hg or Tl can be too wide as well as too narrow."], "values": {"r²SCAN_gap_without_the_coupling_eV": 0.85, "r²SCAN_gap_with_the_coupling_eV": 0.79, "valence_top_at": "near k = (0.19, 0.29, 0.17)", "conduction_bottom_at": "zone-boundary point k = (0.5, 0, 0)", "valence_spin_splitting_meV": 0, "valence_spin_splitting_coefficient_α_eV_Å": 0, "conduction_spin_splitting_meV": 0, "conduction_spin_splitting_coefficient_α_eV_Å": 0}, "structure": {"cell": {"a": 6.759, "b": 6.854, "c": 6.875, "alpha": 105.78, "beta": 93.8, "gamma": 103.71}, "sites": [["Te", "2i", 0.0315, 0.161, 0.4031], ["Te", "2i", 0.3255, 0.6946, 0.425], ["Te", "2i", 0.3194, 0.4764, 0.7193], ["Br", "2i", 0.3286, 0.1696, 0.9568]], "relaxed_in": "r²SCAN+rVV10", "starting_structure": "a calculated one from the Alexandria database"}, "ground_state": {"method": "r²SCAN+rVV10", "program": "dft", "energy_above_hull_meV_per_atom": 43, "magnetic_order": "none"}, "notes_on_the_results": {"notes": ["Without the coupling, neither edge is a threefold level that lies clear of the other bands, so no split-off energy is given."]}, "run_times": {"this_property": ["r²SCAN single point (8 atoms, 36 k-points): 13 s on 4 vCPUs (Intel Xeon).", "r²SCAN single point (8 atoms, 144 k-points): 17 s on 16 vCPUs (Intel Xeon).", "r²SCAN single point with band energies, 2 runs (8 atoms, 96 k-points): 10 s (bands at 44 k-points) and 26 s (bands at 251 k-points) on 16 vCPUs (Intel Xeon).", "r²SCAN single point with band energies (8 atoms, 96 k-points, bands at 15 k-points): 29 s on 4 vCPUs (Intel Xeon).", "r²SCAN+SOC single point with band energies (8 atoms, 60 k-points, with a search for the band edges over many further k-points): 12 s on 16 vCPUs (Intel Xeon).", "Together these used 20 vCPU-minutes."]}}